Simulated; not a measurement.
{"formula": "Sc2O3", "space_group": "C2/m", "property": "Seebeck coefficient against doping and temperature", "of": {"carriers": "electrons"}, "method": {"name": "Boltzmann equation at a constant relaxation time, on HSE06's bands with spin–orbit coupling, as our own script fitted them to its levels and r²SCAN's", "program": "The DFT code and BoltzTraP2 26.3.1"}, "notes": ["BoltzTraP2 interpolated the bands from 191 k-points that symmetry leaves distinct, and misses further points near the edges by about 1 meV.", "Each mass is that of one parabolic band with as many electrons and the same conductivity or Seebeck coefficient.", "The values without an axis are for grains of all orientations side by side. In so low a symmetry the axes are the conductivity's principal ones, which are found anew at each doping and temperature.", "While one sign of carrier conducts, the coefficient depends on how the relaxation time changes with energy, and not on its length. The second set of values has scattering in proportion to the density of states, which in doped crystals missed measurements by more, nearly always falling short, and sometimes had the wrong sign.", "Doping only moves the Fermi level in the static crystal's bands, which is crude at 10²¹ per cm³. Phonon drag and polarons are left out, and whether the crystal can be so doped or so heated isn't calculated.", "The remaining notes are on the crystal's structure and ground state.", "The gap in r²SCAN is typically 20 to 30% too narrow, by our tests."], "caution": "Some of these results are doubtful; see the notes after them.", "structure": {"cell": {"a": 13.244, "b": 3.192, "c": 7.995, "beta": 100.61}, "sites": [["Sc", "4i", 0.1358, 0, 0.4867], ["Sc", "4i", 0.1917, 0, 0.1365], ["Sc", "4i", 0.4689, 0, 0.184], ["O", "2a", 0, 0, 0], ["O", "4i", 0.033, 0, 0.6586], ["O", "4i", 0.2907, 0, 0.3785], ["O", "4i", 0.3263, 0, 0.0349], ["O", "4i", 0.3741, 0, 0.7206]], "relaxed_in": "r²SCAN", "starting_structure": "a calculated one from the Open Quantum Materials Database"}, "values": {"net_doping_per_cm3": [1e+18, 1e+19, 1e+20, 1e+21], "seebeck_coefficient_microvolt_per_K": {"300 K": [-560, -364, -181, -72], "600 K": [-676, -478, -286, -127], "900 K": [-741, -542, -347, -167]}, "seebeck_coefficient_with_scattering_by_density_of_states_microvolt_per_K": {"300 K": [-490, -293, -111, -11], "600 K": [-592, -394, -202, -58], "900 K": [-662, -464, -269, -106]}, "seebeck_coefficient_by_axis_microvolt_per_K": {"best conducting": {"300 K": [-571, -375, -196, -83], "600 K": [-688, -490, -296, -121], "900 K": [-730, -532, -334, -140]}, "second": {"300 K": [-548, -352, -168, -72], "600 K": [-676, -479, -289, -153], "900 K": [-771, -573, -379, -214]}, "third": {"300 K": [-555, -358, -169, -26], "600 K": [-647, -449, -255, -101], "900 K": [-719, -521, -326, -162]}}, "conductivity_over_relaxation_time_1e18_per_ohm_m_s": {"300 K": [0.014, 0.14, 1.3, 7.8], "600 K": [0.0097, 0.097, 0.93, 7.0], "900 K": [0.0075, 0.075, 0.73, 6.2]}, "conductivity_over_relaxation_time_by_axis_1e18_per_ohm_m_s": {"best conducting": {"300 K": [0.019, 0.19, 1.8, 14], "600 K": [0.015, 0.15, 1.5, 12], "900 K": [0.012, 0.12, 1.1, 9.6]}, "second": {"300 K": [0.013, 0.13, 1.2, 5.8], "600 K": [0.0084, 0.083, 0.79, 5.9], "900 K": [0.0069, 0.069, 0.68, 6.1]}, "third": {"300 K": [0.01, 0.1, 0.9, 3.6], "600 K": [0.0059, 0.059, 0.55, 3.2], "900 K": [0.004, 0.04, 0.39, 2.9]}}, "fermi_level_above_the_conduction_band_bottom_eV": {"300 K": [-0.1, -0.04, 0.03, 0.14], "600 K": [-0.28, -0.16, -0.04, 0.12], "900 K": [-0.48, -0.31, -0.12, 0.08]}, "conductivity_mass_in_electron_masses": {"300 K": [2.0, 2.0, 2.2, 3.6], "600 K": [2.9, 2.9, 3.0, 4.0], "900 K": [3.7, 3.8, 3.8, 4.5]}, "seebeck_mass_in_electron_masses": {"300 K": [1.7, 1.7, 1.8, 2.5], "600 K": [2.1, 2.1, 2.1, 2.4], "900 K": [2.3, 2.3, 2.3, 2.4]}, "highest_power_factor_over_relaxation_time_1e10_W_per_m_K2_s": {"300 K": 4.4, "600 K": 12, "900 K": 17}, "doping_at_that_power_factor_per_cm3": {"300 K": 2e+20, "600 K": 7e+20, "900 K": 1e+21}, "seebeck_coefficient_at_that_power_factor_microvolt_per_K": {"300 K": -137, "600 K": -149, "900 K": -167}, "gap_of_these_bands_eV": 5.23}, "ground_state": {"method": "r²SCAN", "program": "dft", "energy_above_hull_meV_per_atom": 66, "magnetic_order": "none"}, "notes_on_the_results": {"notes": ["The bands are r²SCAN's, corrected by a fit to HSE06's own levels at 43 k-points. Near the edges the fit misses a point that is left out of it by about 6 meV, on average.", "The bands have a gap of 5.23 eV, against a gap of 4.05 eV in r²SCAN with spin–orbit coupling.", "Within 0.3 eV of their bottom, the conduction bands have minima at the zone-boundary point k = (1, 0, 0) (one valley). Here k is in the reciprocal axes of the conventional cell. Valleys with a barrier of under 15 meV between them count as one.", "The highest power factor is sought among the dopings of 10¹⁷ to 10²¹ per cm³ that give the coefficient the carriers' own sign, and leave the Fermi level within 0.5 eV of the gap. At 900 K it is still rising at one of those limits.", "The remaining notes are on the crystal's structure and ground state.", "The crystal lies 66 meV per atom above another structure of this formula, a measured one (COD 4501808) in space group Ia-3."], "on_the_method": {"known_error": "In our only tests with gaps over 1 eV in r²SCAN, on three oxides and TiCoSb, whose gaps reach 2.2 eV, it fell short of all 14 measured coefficients, typically by a third."}}, "run_times": {"this_property": ["r²SCAN+SOC single point with band energies, 5 runs (15 atoms, 60 k-points): from 10 s (bands at 13 k-points) to 22 s (bands at 66 k-points) on 16 vCPUs (AMD EPYC), summing to 86 s.", "Gaussian-process model of a hybrid's correction to the bands, 3 runs: 1 to 3 s each on 4 vCPUs (AMD EPYC), summing to 6 s.", "HSE06+SOC single point with band energies, 2 runs (15 atoms, 36 k-points, light settings): 83 s (bands at 18 k-points) and 2.0 min (bands at 12 k-points) on 16 vCPUs (AMD EPYC).", "BoltzTraP2, band interpolation and Boltzmann transport (15 atoms, 12 bands, 191 irreducible k-points): 6 s on 4 vCPUs (AMD EPYC).", "BoltzTraP2, band interpolation and search for valleys (15 atoms, 12 bands, 191 irreducible k-points): 3 s on 4 vCPUs (AMD EPYC).", "Together these used 78 vCPU-minutes."]}}